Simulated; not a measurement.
{"case": "Cu as an interstitial at the interface of In₀.₅Al₀.₅P on In₀.₅Ga₀.₅P(001)", "method": "The results below are calculated by density functional theory, and not measured. Each follows the name of its functional. The learned potential PET-MAD relaxed 93 starting structures. From its lowest, the roomiest holes and displacements of the best, r²SCAN in our DFT code (PAW, 500 eV, Gaussian smearing of 0.1 eV) relaxed 32 to 0.02 eV/Å on a shifted 3×3 k-mesh, and gave the listed sites' values on 7×7. The cell keeps the clean superlattice's size. HSE06, also in our DFT code, ran on the whole cell at r²SCAN's structures. Its value is its difference from r²SCAN on 3×3, added to r²SCAN's. Taking that on 2×2 instead moves the energies and shifts that are given by up to 0.01 eV. Band edges are the bulk crystal's in the same functional, placed in the cell by the potential at its atoms. For the lower density, only each region's lowest site, and any undistorted rival of a distorted one, were relaxed again by r²SCAN in a wider cell, with spin where they had it and values on 4×4. The meshes leave a change of under about 0.03 eV between the densities unresolved. A site has spin only where a moment is given. Nothing has spin–orbit coupling.", "check_against_measurements": "Eight partition energies, of B, P and As between Si or Ge and SiGe and of Be and Zn at junctions on GaAs and InP, were compared with values worked out from measured concentrations, after scaling to the measured alloy where that differed. r²SCAN had the preferred side right in all eight and missed them by 0.05 eV (root mean square), and HSE06 by 0.07 eV, against 0.12 eV for guessing no preference. Arsenic was tested only against Ge, and the values on Si are means over two ordered alloys, of which that with 25% Ge gave P no preference. No measurement tested the segregation energies to the interface itself, the shifts, the offsets, any interstitial, any other dopant or host, or any other sort of junction.", "numerical_checks": "In 13 cases at such junctions, r²SCAN single points in VASP came within 0.02 eV of our DFT code's for one segregation energy each and any shift, and a finer k-mesh moved those by up to 0.02 eV. A longer search found no lower site for that energy. In eight more, with Li, Na, Cu, Br, Tl, Pb, Sc and Cd, r²SCAN in VASP came within 0.03 eV.", "limits": "This is one ordered interface at 0 K, with one dopant atom in each cell. It has no steps, dislocations, vacancies, clusters or second phases, which can dominate a real sample, and nothing tests whether so much of the dopant would dissolve.", "interface": "Calculated figures here are r²SCAN's, unless another method is named. The cell is a coherent (001) superlattice of 28 Å of In₀.₅Ga₀.₅P and 28 Å of In₀.₅Al₀.₅P, in the zinc-blende structure, at r²SCAN's lattice constant of In₀.₅Ga₀.₅P (a = 5.679 Å). The In₀.₅Al₀.₅P is compressed by 0.1% in the plane. The In₀.₅Ga₀.₅P is an ordered stand-in for the random alloy, in which every P has two In and two Ga neighbours. Its cations have the CuAu order, along an axis in the interface's plane. The In₀.₅Al₀.₅P is an ordered stand-in for the random alloy, in which every P has two In and two Al neighbours. Its cations have the CuAu order, along an axis in the interface's plane. The two crystals share a plane of P at each interface, which is counted with the crystal below it. The atoms and the period were relaxed in r²SCAN from the ideal lattice's sites. No intermixed or stepped interface was tried, and there are no dislocations.", "definitions": "The segregation energy is that of the cell with Cu on the lowest site found at the interface, less that with it on the lowest found in one side's interior, both as an interstitial. It is negative where the dopant prefers the interface, which reaches from about 3.5 Å under the boundary to 3.6 Å over it. The boundary is the height at which In₀.₅Ga₀.₅P, below, meets In₀.₅Al₀.₅P. The energies in sites count from that lowest site at the interface. Every cell is neutral and has one dopant, so in an interior too the dopants form a sheet. Its carriers can pass to the other side, 1 to 2 nm away, so that reference isn't a bulk crystal's at a set Fermi level. The shift is the rise that the dopant gives to the bands of In₀.₅Al₀.₅P against those of In₀.₅Ga₀.₅P, from the electrostatic potential at each side's deep atoms, followed along its slope to the boundary. Only one of the cell's two interfaces is doped. An offset is the edge of In₀.₅Al₀.₅P less that of In₀.₅Ga₀.₅P. It wasn't tried in place of In, Ga, P or Al, where it may lie lower.", "dopant_density_in_1e14_per_cm2": 1.55, "segregation_energy_eV": {"from the interior of In₀.₅Ga₀.₅P": {"r2SCAN": -0.13, "HSE06": -0.07}, "from the interior of In₀.₅Al₀.₅P": {"r2SCAN": 0.01, "HSE06": 0.01}}, "band_offset_shift_eV": {"r2SCAN": null, "HSE06": null}, "lowest_site_at_the_interface": {"relaxed_in": "r2SCAN", "place": "the interface", "sort": "as an interstitial", "height_over_the_boundary_A": 4.3, "neighbours": "4 P at 2.39 to 2.40 Å, 4 Al at 2.84 to 2.88 Å and 2 In at 2.93 Å"}, "partition_energy_eV": {"inside In₀.₅Al₀.₅P less inside In₀.₅Ga₀.₅P": {"r2SCAN": -0.15, "HSE06": -0.08}}, "band_offsets_eV": {"r2SCAN": {"clean": {"valence": -0.23, "conduction": 0.32}}, "HSE06": {"clean": {"valence": -0.23, "conduction": 0.28}}}, "at_a_lower_density_in_r2SCAN": {"dopant_density_in_1e14_per_cm2": 0.78, "segregation_energy_eV": {"from the interior of In₀.₅Ga₀.₅P": -0.17, "from the interior of In₀.₅Al₀.₅P": 0.01}, "band_offset_shift_eV": null, "neighbours_at_the_interface": "4 P at 2.40 Å, 4 Al at 2.87 to 2.88 Å and 2 In at 2.93 Å"}, "sites": [{"relaxed_in": "r2SCAN", "place": "the interior of In₀.₅Ga₀.₅P", "sort": "as an interstitial", "height_over_the_boundary_A": -15.6, "neighbours": "4 P at 2.38 Å, 4 Ga at 2.89 to 2.92 Å and 2 In at 2.91 to 2.93 Å", "counts_as_the_interface": false, "energy_eV": {"r2SCAN": 0.16}}, {"relaxed_in": "r2SCAN", "place": "the interior of In₀.₅Ga₀.₅P", "sort": "as an interstitial", "height_over_the_boundary_A": -15.6, "neighbours": "4 P at 2.52 to 2.53 Å, 2 Ga at 2.83 to 2.85 Å and 4 In at 2.90 to 2.91 Å", "counts_as_the_interface": false, "energy_eV": {"r2SCAN": 0.13, "HSE06": 0.07}}, {"relaxed_in": "r2SCAN", "place": "the interface", "sort": "as an interstitial", "height_over_the_boundary_A": -1.4, "neighbours": "4 P at 2.36 to 2.40 Å, 1 Al at 2.81 Å, 3 Ga at 2.89 to 2.97 Å and 2 In at 2.92 Å", "counts_as_the_interface": true, "energy_eV": {"r2SCAN": 0.12}, "band_offset_shift_eV": {"r2SCAN": null}}, {"relaxed_in": "r2SCAN", "place": "the interface", "sort": "as an interstitial", "height_over_the_boundary_A": 1.4, "neighbours": "4 P at 2.49 to 2.57 Å, 2 Al at 2.81 to 2.82 Å and 4 In at 2.91 to 2.92 Å", "counts_as_the_interface": true, "energy_eV": {"r2SCAN": 0.15}, "band_offset_shift_eV": {"r2SCAN": null}}, {"relaxed_in": "r2SCAN", "place": "the interface", "sort": "as an interstitial", "height_over_the_boundary_A": 1.5, "neighbours": "4 P at 2.37 to 2.41 Å, 3 Al at 2.82 to 2.85 Å, 2 In at 2.93 to 2.94 Å and 1 Ga at 2.97 Å", "counts_as_the_interface": true, "energy_eV": {"r2SCAN": 0.05, "HSE06": 0.05}, "band_offset_shift_eV": {"r2SCAN": null, "HSE06": null}}, {"relaxed_in": "r2SCAN", "place": "the interface", "sort": "as an interstitial", "height_over_the_boundary_A": 4.3, "neighbours": "4 P at 2.39 to 2.40 Å, 4 Al at 2.84 to 2.88 Å and 2 In at 2.93 Å", "counts_as_the_interface": true, "energy_eV": {"r2SCAN": 0.0, "HSE06": 0.0}, "band_offset_shift_eV": {"r2SCAN": null, "HSE06": null}}, {"relaxed_in": "r2SCAN", "place": "the interior of In₀.₅Al₀.₅P", "sort": "as an interstitial", "height_over_the_boundary_A": 12.8, "neighbours": "4 P at 2.39 to 2.40 Å, 4 Al at 2.85 to 2.87 Å and 2 In at 2.93 Å", "counts_as_the_interface": false, "energy_eV": {"r2SCAN": -0.01, "HSE06": -0.01}}, {"relaxed_in": "r2SCAN", "place": "the interior of In₀.₅Al₀.₅P", "sort": "as an interstitial", "height_over_the_boundary_A": 15.6, "neighbours": "4 P at 2.39 to 2.40 Å, 4 Al at 2.83 to 2.88 Å and 2 In at 2.93 to 2.94 Å", "counts_as_the_interface": false, "energy_eV": {"r2SCAN": -0.01}}], "change_in_an_electrons_potential_energy": {"about": "In r²SCAN, with the dopant on that lowest site: the median over the other atoms in slices of 4 Å, against the deep atoms of In₀.₅Ga₀.₅P.", "height_over_the_boundary_A": [-26, -22, -18, -14, -10, -6, -1, 2, 6, 10, 14, 18, 22, 26, 28], "eV": [0.0, 0.01, 0.01, 0.01, -0.02, -0.06, -0.13, -0.24, -0.26, -0.13, -0.08, -0.05, -0.03, -0.02, -0.01]}, "why_null": ["For r²SCAN's shift, HSE06's shift, the lower density's shift and a shift in sites: the doped cell has a partly filled band or bent bands, so that the shift depends on where it's read."], "structures": {"about": "Cartesian positions in Å, both relaxed in r²SCAN. The doped one has the lowest site at the interface, and began from PET-MAD's relaxed structure. Atoms count from 1.", "cell": [[8.032, 0.0, 0.0], [0.0, 8.032, 0.0], [0.0, 0.0, 56.7948]], "boundary_z": 27.65, "clean": ["In 0.000 -0.001 0.709", "In 4.016 4.017 0.709", "Ga 4.015 0.001 0.718", "Ga 0.000 4.015 0.718", "P 2.092 -0.088 2.131", "P 6.108 3.928 2.131", "P 5.939 0.087 2.131", "P 1.923 4.103 2.131", "In 2.006 2.008 3.546", "In 6.024 6.024 3.546", "Ga 2.008 6.024 3.549", "Ga 6.022 2.008 3.549", "P 4.099 1.923 4.965", "P 0.085 5.938 4.965", "P 3.931 6.111 4.965", "P -0.088 2.094 4.965", "In -0.001 0.000 6.382", "In 4.013 4.017 6.383", "Ga 4.015 0.001 6.382", "Ga -0.002 4.016 6.383", "P 2.093 -0.084 7.800", "P 6.108 3.932 7.800", "P 5.936 0.088 7.800", "P 1.920 4.103 7.800", "In 2.003 2.009 9.218", "In 6.021 6.026 9.218", "Ga 2.006 6.026 9.217", "Ga 6.019 2.010 9.217", "P 4.098 1.927 10.635", "P 0.083 5.941 10.635", "P 3.927 6.114 10.635", "P -0.090 2.097 10.635", "In -0.005 0.003 12.053", "In 4.010 4.020 12.053", "Ga 4.011 0.005 12.052", "Ga -0.005 4.019 12.052", "P 2.089 -0.079 13.470", "P 6.104 3.936 13.470", "P 5.933 0.092 13.470", "P 1.916 4.108 13.471", "In 2.001 2.014 14.888", "In 6.017 6.030 14.887", "Ga 2.002 6.031 14.888", "Ga 6.017 2.014 14.887", "P 4.095 1.931 16.305", "P 0.079 5.945 16.305", "P 3.924 6.118 16.305", "P -0.093 2.101 16.305", "In -0.006 0.007 17.723", "In 4.009 4.025 17.724", "Ga 4.009 0.009 17.723", "Ga -0.008 4.023 17.723", "P 2.088 -0.077 19.141", "P 6.103 3.939 19.141", "P 5.931 0.095 19.140", "P 1.914 4.110 19.140", "In 2.003 2.016 20.559", "In 6.019 6.033 20.559", "Ga 2.002 6.032 20.558", "Ga 6.018 2.016 20.558", "P 4.097 1.931 21.976", "P 0.081 5.945 21.976", "P 3.924 6.117 21.976", "P -0.092 2.100 21.976", "In -0.002 0.006 23.395", "In 4.012 4.024 23.395", "Ga 4.012 0.008 23.391", "Ga -0.005 4.022 23.392", "P 2.093 -0.081 24.811", "P 6.108 3.936 24.811", "P 5.933 0.088 24.809", "P 1.916 4.102 24.810", "In 2.009 2.010 26.233", "In 6.024 6.029 26.233", "Ga 2.007 6.026 26.224", "Ga 6.024 2.011 26.223", "P 4.107 1.921 27.649", "P 0.090 5.936 27.649", "P 3.925 6.110 27.648", "P -0.090 2.093 27.648", "In 0.003 -0.001 29.070", "In 4.018 4.015 29.071", "Al 4.018 -0.002 29.066", "Al 0.001 4.014 29.065", "P 2.102 -0.095 30.490", "P 6.117 3.923 30.490", "P 5.936 0.083 30.490", "P 1.918 4.098 30.490", "In 2.013 2.001 31.914", "In 6.028 6.019 31.915", "Al 2.011 6.017 31.911", "Al 6.028 2.003 31.911", "P 4.112 1.911 33.335", "P 0.095 5.926 33.335", "P 3.929 6.106 33.335", "P -0.086 2.091 33.335", "In 0.005 -0.007 34.757", "In 4.020 4.008 34.758", "Al 4.022 -0.008 34.756", "Al 0.004 4.008 34.757", "P 2.104 -0.099 36.179", "P 6.119 3.917 36.179", "P 5.939 0.081 36.179", "P 1.922 4.098 36.180", "In 2.014 1.999 37.602", "In 6.029 6.015 37.602", "Al 2.014 6.016 37.601", "Al 6.029 1.999 37.601", "P 4.112 1.910 39.024", "P 0.096 5.926 39.024", "P 3.931 6.107 39.024", "P -0.085 2.091 39.024", "In 0.004 -0.007 40.446", "In 4.019 4.009 40.446", "Al 4.021 -0.008 40.447", "Al 0.003 4.009 40.446", "P 2.103 -0.096 41.868", "P 6.117 3.920 41.868", "P 5.938 0.085 41.869", "P 1.921 4.101 41.868", "In 2.010 2.003 43.290", "In 6.026 6.019 43.291", "Al 2.010 6.019 43.290", "Al 6.027 2.003 43.291", "P 4.109 1.914 44.712", "P 0.092 5.930 44.712", "P 3.928 6.111 44.713", "P -0.088 2.096 44.714", "In 0.000 -0.004 46.135", "In 4.015 4.013 46.134", "Al 4.017 -0.002 46.135", "Al 0.000 4.014 46.135", "P 2.098 -0.090 47.557", "P 6.114 3.926 47.557", "P 5.935 0.091 47.558", "P 1.918 4.107 47.557", "In 2.007 2.008 48.979", "In 6.024 6.025 48.979", "Al 2.008 6.024 48.980", "Al 6.024 2.009 48.980", "P 4.106 1.918 50.401", "P 0.090 5.934 50.402", "P 3.926 6.117 50.402", "P -0.091 2.101 50.402", "In 0.000 0.001 51.822", "In 4.015 4.017 51.822", "Al 4.016 0.002 51.826", "Al -0.001 4.018 51.826", "P 2.096 -0.091 53.247", "P 6.112 3.926 53.247", "P 5.935 0.094 53.246", "P 1.919 4.109 53.246", "In 2.008 2.009 54.666", "In 6.023 6.026 54.666", "Al 2.007 6.025 54.671", "Al 6.024 2.010 54.672", "P 4.102 1.918 56.089", "P 0.085 5.933 56.088", "P 3.929 6.115 56.088", "P -0.087 2.098 56.088"], "doped": ["In 0.002 0.000 0.710", "In 4.018 4.015 0.710", "Ga 4.018 -0.001 0.719", "Ga 0.002 4.015 0.719", "P 2.094 -0.088 2.131", "P 6.110 3.928 2.131", "P 5.942 0.088 2.131", "P 1.926 4.104 2.131", "In 2.010 2.008 3.544", "In 6.026 6.024 3.544", "Ga 2.010 6.024 3.547", "Ga 6.026 2.008 3.547", "P 4.103 1.922 4.962", "P 0.087 5.938 4.962", "P 3.933 6.111 4.962", "P -0.083 2.095 4.962", "In 0.002 0.000 6.376", "In 4.018 4.016 6.376", "Ga 4.018 0.000 6.377", "Ga 0.002 4.016 6.377", "P 2.096 -0.086 7.793", "P 6.112 3.930 7.793", "P 5.941 0.086 7.793", "P 1.925 4.102 7.793", "In 2.010 2.008 9.208", "In 6.026 6.024 9.208", "Ga 2.010 6.024 9.208", "Ga 6.026 2.008 9.208", "P 4.104 1.922 10.624", "P 0.088 5.938 10.624", "P 3.932 6.110 10.624", "P -0.084 2.094 10.624", "In 0.002 0.000 12.038", "In 4.017 4.016 12.039", "Ga 4.017 0.000 12.039", "Ga 0.001 4.016 12.039", "P 2.095 -0.086 13.455", "P 6.111 3.930 13.456", "P 5.940 0.086 13.455", "P 1.923 4.102 13.456", "In 2.009 2.008 14.870", "In 6.025 6.024 14.870", "Ga 2.009 6.024 14.870", "Ga 6.025 2.007 14.870", "P 4.103 1.921 16.286", "P 0.087 5.938 16.287", "P 3.931 6.110 16.286", "P -0.085 2.093 16.287", "In 0.000 0.000 17.703", "In 4.017 4.016 17.699", "Ga 4.016 0.000 17.702", "Ga 0.000 4.015 17.701", "P 2.095 -0.087 19.119", "P 6.109 3.930 19.116", "P 5.937 0.086 19.120", "P 1.924 4.101 19.116", "In 2.010 2.009 20.533", "In 6.023 6.022 20.533", "Ga 2.010 6.021 20.532", "Ga 6.023 2.010 20.532", "P 4.102 1.923 21.953", "P 0.087 5.935 21.946", "P 3.930 6.108 21.953", "P -0.086 2.096 21.946", "In 0.001 0.000 23.354", "In 4.016 4.016 23.371", "Ga 4.017 0.000 23.364", "Ga 0.000 4.016 23.363", "P 2.090 -0.079 24.777", "P 6.114 3.930 24.785", "P 5.943 0.081 24.777", "P 1.918 4.104 24.786", "In 2.007 2.009 26.201", "In 6.026 6.025 26.200", "Ga 1.999 6.033 26.188", "Ga 6.035 2.000 26.188", "P 4.115 1.905 27.602", "P 0.088 5.941 27.628", "P 3.919 6.132 27.602", "P -0.086 2.097 27.628", "In 0.002 0.003 29.048", "In 4.016 4.019 28.996", "Al 4.017 0.003 29.025", "Al 0.001 4.019 29.038", "P 2.109 -0.114 30.459", "P 6.110 3.943 30.490", "P 5.926 0.119 30.459", "P 1.923 4.095 30.491", "In 2.075 1.944 31.916", "In 5.960 6.094 31.915", "Al 2.014 6.032 31.911", "Al 6.018 2.005 31.911", "P 4.136 1.913 33.365", "P 0.081 5.943 33.334", "P 3.898 6.125 33.365", "P -0.079 2.093 33.334", "In -0.003 0.002 34.836", "In 4.017 4.019 34.781", "Al 4.015 0.002 34.798", "Al 0.001 4.018 34.785", "P 2.118 -0.097 36.225", "P 6.115 3.930 36.199", "P 5.910 0.098 36.228", "P 1.919 4.103 36.198", "In 2.010 2.010 37.636", "In 6.022 6.022 37.637", "Al 2.015 6.015 37.635", "Al 6.016 2.017 37.636", "P 4.104 1.924 39.057", "P 0.093 5.930 39.048", "P 3.927 6.106 39.056", "P -0.093 2.100 39.047", "In 0.000 -0.001 40.469", "In 4.015 4.015 40.488", "Al 4.016 -0.001 40.471", "Al 0.000 4.015 40.475", "P 2.098 -0.092 41.889", "P 6.118 3.923 41.897", "P 5.934 0.087 41.889", "P 1.913 4.104 41.897", "In 2.006 2.004 43.315", "In 6.025 6.023 43.315", "Al 2.006 6.023 43.314", "Al 6.025 2.004 43.314", "P 4.106 1.914 44.732", "P 0.091 5.933 44.735", "P 3.925 6.112 44.732", "P -0.091 2.094 44.735", "In 0.000 -0.002 46.157", "In 4.016 4.013 46.152", "Al 4.016 -0.003 46.154", "Al 0.000 4.013 46.154", "P 2.099 -0.093 47.575", "P 6.114 3.923 47.573", "P 5.933 0.088 47.575", "P 1.918 4.104 47.573", "In 2.009 2.006 48.994", "In 6.024 6.021 48.994", "Al 2.009 6.021 48.994", "Al 6.024 2.006 48.994", "P 4.107 1.915 50.414", "P 0.091 5.931 50.414", "P 3.926 6.113 50.414", "P -0.090 2.097 50.414", "In 0.001 -0.002 51.832", "In 4.017 4.014 51.833", "Al 4.017 -0.002 51.836", "Al 0.001 4.014 51.835", "P 2.097 -0.093 53.254", "P 6.113 3.923 53.255", "P 5.936 0.090 53.254", "P 1.920 4.106 53.255", "In 2.009 2.007 54.671", "In 6.025 6.023 54.671", "Al 2.009 6.023 54.677", "Al 6.025 2.007 54.677", "P 4.103 1.917 56.092", "P 0.088 5.933 56.092", "P 3.931 6.114 56.092", "P -0.085 2.098 56.092", "Cu 8.030 4.015 31.917"]}, "run_times": ["r²SCAN relaxation in our DFT code, 27 runs (160 to 161 atoms): 151 to 366 s each on 16 vCPUs (AMD EPYC, Intel Xeon).", "search of the dopant's sites with the learned potential PET-MAD (160 atoms): 360 s on 16 vCPUs (AMD EPYC).", "r²SCAN relaxation in our DFT code, 10 runs (161 to 321 atoms): 130 to 359 s each on 32 vCPUs (AMD EPYC).", "r²SCAN single point in our DFT code, 13 runs (160 to 321 atoms): 246 to 735 s each on 32 vCPUs (AMD EPYC, Intel Xeon).", "r²SCAN single point in our DFT code, 16 runs (160 to 161 atoms): 44 to 336 s each on 16 vCPUs (AMD EPYC, Intel Xeon).", "HSE06 single point in our DFT code, 9 runs (160 to 161 atoms): 108 to 376 s each on 32 vCPUs (AMD EPYC).", "HSE06 single point in our DFT code (160 atoms): 191 s on 16 vCPUs (AMD EPYC).", "r²SCAN band edges of a bulk crystal in our DFT code, 4 runs (8 atoms): 6 to 13 s each on 16 vCPUs (AMD EPYC).", "HSE06 band edges of a bulk crystal in our DFT code, 2 runs (8 atoms): 25 to 29 s each on 16 vCPUs (AMD EPYC)."]}